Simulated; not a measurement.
{"property": "hyperfine couplings of a paramagnetic defect, as ESR and ENDOR would see them", "host": "wurtzite GaN", "formula": "GaN", "defect": "In on a site of Ga next to Mg on a site of Ga", "symbol": "In_Ga–Mg_Ga", "charge": 0, "spin_S": "1/2", "method": "Every coupling is calculated by DFT, and not measured, in the plane-wave PAW program VASP 6.6.1 (a patched build), with the tensors as in Szász, Hornos, Marsman and Gali (Phys. Rev. B 88, 075202). Each is under its method's name: the screened hybrid HSE06; DD-PBE0, an unscreened hybrid with a share of 1/ε∞ = 0.184 of exact exchange (with ε∞ from r²SCAN in our DFT code); the meta-GGA r²SCAN; or the GGA PBEsol. With less exact exchange a trapped carrier tends to spread further. The cell has 156 sites, on r²SCAN's lattice from our DFT code, with the Γ point alone, a cutoff of 405 eV and the PAW files Ga_d_GW, In_d, Mg_pv and N. The starting structure and the spin came from an earlier search over sites, shapes and spins, in r²SCAN and HSE06 in our DFT code. HSE06 relaxed it at that spin, aiming at forces under 0.05 eV/Å. Each method was then made self-consistent at that one structure and spin, from HSE06's orbitals. To show the one k-point's error, which is probably smaller in the hybrids, PBEsol was also run on a 2×2×2 Monkhorst–Pack mesh. The contact term includes VASP's perturbative term for the core's polarisation at N, which VASP finds with a GGA's potential in every method. It leaves out the frozen core's polarisation at Ga, In and Mg. The calculation is scalar-relativistic, with no spin–orbit coupling, and so has no g shift and no orbital term. It has no vibrations either. Nuclear spins, moments and abundances are from EasySpin's table, after Stone (IAEA INDC(NDS)-0658 and 0650).", "lab_check": "For nuclei other than transition-metal guests' own, the method passed its check against 73 measured couplings of 45 centres: HSE06's median error in a coupling's size was 7%, with 65 within 30%. DD-PBE0's was 7%, r²SCAN's 10% and PBEsol's 19%. HSE06's median error in 16 measured quadrupole couplings' sizes was 8%, and 58 of 71 centres had the point group of their source's model. Signs weren't checked, and many of the measured values were read from abstracts or from others' tables. Another 8 measured centres have no finished calculation.", "known_error": "In tests in HSE06 on a few centres, the largest coupling of the atom with the most spin changed by up to 7% in a cell twice as large (5 centres, in SiC, AlN, Si₃N₄ and HfO₂), by up to 3% with a higher cutoff and finer grids (9 centres), and by under 1% when relaxed further (10). In the first two of those tests, weaker couplings changed by up to 11% and 6%. All of those were at the Γ point. For five more centres in smaller cells of InGaZnO₄, In₂O₃ and ZnO, three of them at a mean-value point, the higher cutoff and finer grids changed none by over 4%. In narrower gaps the spin reaches further, and the errors are larger: for Se⁺ in Si, in PBEsol, 512 sites on a mesh changed the nearest Si's coupling by about 20%, and a weaker one by over a factor of two. Each PAW file was tested on a few small radicals or free ions, against all-electron X2C in PySCF in the same functional, with the coupling's operator by our own code. Each isotope below has VASP's error in a for the worst test with s-like spin, and for the worst with pure p or d spin, whose a comes from polarisation alone, where there was such a test. Those errors are percentages of the all-electron HSE06 value, and a positive one lies on the side away from zero. With p or d spin, much of r²SCAN's and PBEsol's difference from HSE06 in a is this error in the core's treatment, so b and the atoms' spins compare the functionals more fairly. The field gradients weren't tested in that way. Quadrupole couplings of B, Zn, Ga, Ge and In may be somewhat off. Searching 61 defects again, with three times the random moves, found a lower state at 7 of their 183 stable charges (4%).", "definitions": "Couplings are for H = S·A·I, with the state's whole spin S, and include the sign of the isotope's magnetic moment. The isotropic part a is the contact term. The axial part b is half of the dipolar principal value of largest size, so an axial tensor has a + 2b along its axis and a − b across it. At g = 2, 28.0 MHz splits a line by 1 mT. Vzz is the electric field gradient's principal value of largest size, and η is |Vxx − Vyy|/|Vzz|. In the methods other than HSE06, b and Vzz are from the principal values whose axes lie nearest to HSE06's. An atom's spin is the net spin, in electrons, of all the space that is nearer to it than to any other atom, so a vacancy's is shared among its neighbours. The parts by angular momentum are those within its PAW sphere, which misses much of a diffuse orbital and can take in some of a neighbour's. Places are in Å from the defect's middle. They and the axes are in the Cartesian frame of the primitive cell below. A small v is a vacancy.", "notes": ["In VASP its structure or its spin's place differs clearly from the start's, so it may not be the lowest state of this charge.", "In HSE06 33% of the net spin lies on the half of the cell's atoms that are furthest from the defect and from its main spins, so the cell is too small for this state, and its couplings would be quite different in a real crystal.", "In PBEsol and PBEsol on the mesh a level is partly filled, or a filled one lies above an empty one, so there the state isn't a gapped ground state at this spin.", "In PBEsol the largest coupling of the atom with the most spin differs between the one k-point and the mesh by 24% of the larger, so the other methods' values may be rough too."], "structure_in_HSE06": {"in_words": "One In lies on a 4-fold site of Ga, with 4 N at 2.07 to 2.13 Å. One Mg lies on a 4-fold site of Ga, with 4 N at 2.03 to 2.05 Å. Those two atoms are 3.21 Å apart.", "atoms_as_element_x_y_z_spin": ["In -0.80 0.46 1.31 0.00", "Mg 0.80 -0.46 -1.31 0.00", "N 2.47 0.52 -1.93 0.02", "N 0.92 -0.54 0.71 0.04", "N 0.78 -2.40 -1.93 0.08", "N -0.90 0.52 -1.90 0.04", "N -2.55 -0.52 0.65 0.01", "N -0.82 2.46 0.65 0.02", "N -0.82 0.47 3.44 0.01"]}, "spin_on_all_atoms_by_element": {"HSE06": {"Ga": -0.08, "In": 0.0, "Mg": 0.0, "N": 1.08}, "DD-PBE0": {"Ga": -0.06, "In": 0.0, "Mg": 0.0, "N": 1.05}, "r²SCAN": {"Ga": -0.04, "In": 0.0, "Mg": 0.0, "N": 1.04}, "PBEsol": {"Ga": 0.01, "In": 0.0, "Mg": 0.0, "N": 0.99}, "PBEsol on the mesh": {"Ga": 0.01, "In": 0.0, "Mg": 0.0, "N": 0.99}}, "isotopes": {"¹¹⁵In": {"I": "9/2", "γ/2π_MHz/T": 9.386, "Q_barn": 0.77, "natural_abundance_percent": 95.71, "tests_on_radicals": {"with s-like spin": {"all_electron_a_in_HSE06_MHz": 3007, "VASP's_error_percent": {"HSE06": -3, "r²SCAN": 0, "PBEsol": 1}}, "with pure p spin": {"all_electron_a_in_HSE06_MHz": -489, "VASP's_error_percent": {"HSE06": -3, "r²SCAN": 2, "PBEsol": -2}}, "VASP's_error_in_b_in_HSE06_percent": 0}}, "²⁵Mg": {"I": "5/2", "γ/2π_MHz/T": -2.608, "Q_barn": 0.199, "natural_abundance_percent": 10.0, "tests_on_radicals": {"with s-like spin": {"all_electron_a_in_HSE06_MHz": -177, "VASP's_error_percent": {"HSE06": 0, "r²SCAN": -6, "PBEsol": 0}}, "VASP's_error_in_b_in_HSE06_percent": 1}}, "⁶⁹Ga": {"I": "3/2", "γ/2π_MHz/T": 10.248, "Q_barn": 0.171, "natural_abundance_percent": 60.108, "tests_on_radicals": {"with s-like spin": {"all_electron_a_in_HSE06_MHz": 1783, "VASP's_error_percent": {"HSE06": -1, "r²SCAN": -3, "PBEsol": 0}}, "with pure p spin": {"all_electron_a_in_HSE06_MHz": -310, "VASP's_error_percent": {"HSE06": 22, "r²SCAN": 31, "PBEsol": 5}}, "VASP's_error_in_b_in_HSE06_percent": -2}}, "¹⁴N": {"I": "1", "γ/2π_MHz/T": 3.078, "Q_barn": 0.02044, "natural_abundance_percent": 99.632, "tests_on_radicals": {"with s-like spin": {"all_electron_a_in_HSE06_MHz": 127, "VASP's_error_percent": {"HSE06": 2, "r²SCAN": 13, "PBEsol": 5}}, "with pure p spin": {"all_electron_a_in_HSE06_MHz": 26.2, "VASP's_error_percent": {"HSE06": 6, "r²SCAN": 67, "PBEsol": 22}}, "VASP's_error_in_b_in_HSE06_percent": 3}}}, "about_the_shells": "No symmetry was imposed on the runs. The approximate point group has those of the crystal's operations that keep the nearby atoms within 0.07 Å (0.2 Å in a flexible network, if its bonds match), and the main spins and their couplings within 15%, in HSE06 or on a mesh if one was run. Spins and tensors are averaged over it, since the supercell and its k-point often have less symmetry than the defect. Where they split like nuclei by more than that, the group found is too low. A shell is the nuclei of one element that lie about as far from the defect's middle and whose principal values match within about 5% of the largest, by symmetry or by chance. Its values are their mean, and its place, neighbours and axis are those of one of them. Only the defect's own atoms, those with the most spin and the most strongly coupled are given, and none that lies nearly as close to the defect's image in the next cell. The values are for one frozen structure, whose spin can be gathered on fewer atoms than ESR finds. A real centre that hops or tunnels between like distortions shows their average, and one on another of the host's sites may differ.", "approximate_point_group": "C1", "shells": [{"nucleus": "¹¹⁵In", "count": 1, "role": "the defect's own", "place_Å": "-0.80 0.46 1.31", "from_the_nearest_atom_with_the_most_spin_Å": 4.6, "neighbours": "4 N at 2.07 to 2.13 Å", "spin_on_each_atom": {"HSE06": -0.001, "DD-PBE0": -0.001, "r²SCAN": 0.0, "PBEsol": 0.001, "PBEsol on the mesh": 0.001}, "spin_in_its_sphere_in_HSE06": {"s": -0.002, "p": 0.001, "d": 0.003}, "isotropic_a_MHz": {"HSE06": -67.1, "DD-PBE0": -57.3, "r²SCAN": -45.2, "PBEsol": -27.8, "PBEsol on the mesh": -29.6}, "axial_b_MHz": {"HSE06": 3.08, "DD-PBE0": 2.92, "r²SCAN": 2.37, "PBEsol": 1.99, "PBEsol on the mesh": 1.92}, "principal_values_in_HSE06_MHz": [-70.5, -69.9, -61.0], "axis_of_b_in_HSE06": "-0.55 0.80 0.23", "quadrupole_coupling_eQVzz/h_MHz": {"HSE06": -92.7, "DD-PBE0": -91.7, "r²SCAN": -90.6, "PBEsol": -89.0, "PBEsol on the mesh": -87.1}, "η_in_HSE06": 0.52}, {"nucleus": "²⁵Mg", "count": 1, "role": "the defect's own", "place_Å": "0.80 -0.46 -1.31", "from_the_nearest_atom_with_the_most_spin_Å": 2.05, "neighbours": "4 N at 2.03 to 2.05 Å", "spin_on_each_atom": {"HSE06": 0.0, "DD-PBE0": 0.001, "r²SCAN": 0.001, "PBEsol": 0.002, "PBEsol on the mesh": 0.003}, "spin_in_its_sphere_in_HSE06": {"s": -0.001, "d": 0.001}, "isotropic_a_MHz": {"HSE06": 2.78, "DD-PBE0": 2.33, "r²SCAN": 1.5, "PBEsol": 1.13, "PBEsol on the mesh": 1.31}, "axial_b_MHz": {"HSE06": -0.22, "DD-PBE0": -0.21, "r²SCAN": -0.17, "PBEsol": -0.15, "PBEsol on the mesh": -0.1}, "principal_values_in_HSE06_MHz": [3.01, 2.98, 2.34], "axis_of_b_in_HSE06": "-0.17 0.94 0.29", "quadrupole_coupling_eQVzz/h_MHz": {"HSE06": 2.47, "DD-PBE0": 2.41, "r²SCAN": 2.32, "PBEsol": 2.07, "PBEsol on the mesh": 1.96}, "η_in_HSE06": 0.7}, {"nucleus": "⁶⁹Ga", "count": 1, "place_Å": "2.37 -3.21 -1.25", "from_the_nearest_atom_with_the_most_spin_Å": 1.91, "neighbours": "4 N at 1.91 to 1.96 Å", "spin_on_each_atom": {"HSE06": -0.003, "DD-PBE0": -0.002, "r²SCAN": -0.001, "PBEsol": 0.0, "PBEsol on the mesh": 0.0}, "spin_in_its_sphere_in_HSE06": {"s": -0.002, "p": -0.002, "d": 0.004}, "isotropic_a_MHz": {"HSE06": -43.3, "DD-PBE0": -37.4, "r²SCAN": -32.1, "PBEsol": -19.6, "PBEsol on the mesh": -18.1}, "axial_b_MHz": {"HSE06": 1.23, "DD-PBE0": 1.22, "r²SCAN": 1.09, "PBEsol": 0.95, "PBEsol on the mesh": 0.7}, "principal_values_in_HSE06_MHz": [-45.0, -44.1, -40.9], "axis_of_b_in_HSE06": "-0.41 0.91 0.07", "quadrupole_coupling_eQVzz/h_MHz": {"HSE06": -11.6, "DD-PBE0": -11.5, "r²SCAN": -11.4, "PBEsol": -11.3, "PBEsol on the mesh": -11.2}, "η_in_HSE06": 0.26}, {"nucleus": "⁶⁹Ga", "count": 1, "place_Å": "-0.81 -3.21 -1.25", "from_the_nearest_atom_with_the_most_spin_Å": 1.91, "neighbours": "4 N at 1.91 to 1.96 Å", "spin_on_each_atom": {"HSE06": -0.003, "DD-PBE0": -0.002, "r²SCAN": -0.001, "PBEsol": 0.0, "PBEsol on the mesh": 0.0}, "spin_in_its_sphere_in_HSE06": {"s": -0.002, "p": -0.003, "d": 0.003}, "isotropic_a_MHz": {"HSE06": -38.3, "DD-PBE0": -33.1, "r²SCAN": -29.5, "PBEsol": -18.5, "PBEsol on the mesh": -17.8}, "axial_b_MHz": {"HSE06": 1.0, "DD-PBE0": 1.03, "r²SCAN": 1.0, "PBEsol": 0.89, "PBEsol on the mesh": 0.73}, "principal_values_in_HSE06_MHz": [-39.7, -38.9, -36.3], "axis_of_b_in_HSE06": "0.15 0.98 0.16", "quadrupole_coupling_eQVzz/h_MHz": {"HSE06": -12.4, "DD-PBE0": -12.3, "r²SCAN": -12.2, "PBEsol": -12.0, "PBEsol on the mesh": -11.6}, "η_in_HSE06": 0.1}, {"nucleus": "⁶⁹Ga", "count": 1, "place_Å": "0.78 -2.30 -3.84", "from_the_nearest_atom_with_the_most_spin_Å": 1.91, "neighbours": "4 N at 1.91 to 1.96 Å", "spin_on_each_atom": {"HSE06": -0.003, "DD-PBE0": -0.002, "r²SCAN": -0.001, "PBEsol": 0.0, "PBEsol on the mesh": 0.0}, "spin_in_its_sphere_in_HSE06": {"s": -0.002, "p": -0.002, "d": 0.004}, "isotropic_a_MHz": {"HSE06": -37.9, "DD-PBE0": -32.9, "r²SCAN": -28.9, "PBEsol": -17.8, "PBEsol on the mesh": -16.7}, "axial_b_MHz": {"HSE06": -0.42, "DD-PBE0": -0.46, "r²SCAN": -0.55, "PBEsol": -0.5, "PBEsol on the mesh": -0.3}, "principal_values_in_HSE06_MHz": [-38.7, -37.7, -37.3], "axis_of_b_in_HSE06": "0.72 0.29 0.63", "quadrupole_coupling_eQVzz/h_MHz": {"HSE06": -8.93, "DD-PBE0": -8.96, "r²SCAN": -8.96, "PBEsol": -9.17, "PBEsol on the mesh": -9.07}, "η_in_HSE06": 0.18}, {"nucleus": "⁶⁹Ga", "count": 1, "place_Å": "-0.83 2.34 -1.29", "from_the_nearest_atom_with_the_most_spin_Å": 5.05, "neighbours": "4 N at 1.92 to 1.95 Å", "spin_on_each_atom": {"HSE06": -0.001, "DD-PBE0": -0.001, "r²SCAN": -0.001, "PBEsol": 0.001, "PBEsol on the mesh": 0.001}, "spin_in_its_sphere_in_HSE06": {"s": -0.002, "d": 0.003}, "isotropic_a_MHz": {"HSE06": -34.2, "DD-PBE0": -30.3, "r²SCAN": -26.4, "PBEsol": -16.2, "PBEsol on the mesh": -17.3}, "axial_b_MHz": {"HSE06": 1.58, "DD-PBE0": 1.57, "r²SCAN": 1.41, "PBEsol": 1.2, "PBEsol on the mesh": 0.77}, "principal_values_in_HSE06_MHz": [-36.3, -35.3, -31.0], "axis_of_b_in_HSE06": "-0.11 0.95 0.29", "quadrupole_coupling_eQVzz/h_MHz": {"HSE06": -9.03, "DD-PBE0": -8.97, "r²SCAN": -8.85, "PBEsol": -8.88, "PBEsol on the mesh": -9.08}, "η_in_HSE06": 0.61}, {"nucleus": "¹⁴N", "count": 1, "role": "the one with the most spin in HSE06", "place_Å": "0.78 -2.40 -1.93", "neighbours": "3 Ga at 1.91 Å and 1 Mg at 2.05 Å", "spin_on_each_atom": {"HSE06": 0.077, "DD-PBE0": 0.071, "r²SCAN": 0.06, "PBEsol": 0.051, "PBEsol on the mesh": 0.048}, "spin_in_its_sphere_in_HSE06": {"s": 0.002, "p": 0.056}, "isotropic_a_MHz": {"HSE06": 2.69, "DD-PBE0": 2.04, "r²SCAN": 3.21, "PBEsol": 1.14, "PBEsol on the mesh": 0.93}, "core's_part_of_a_in_HSE06_MHz": -4.16, "axial_b_MHz": {"HSE06": 4.06, "DD-PBE0": 3.72, "r²SCAN": 3.04, "PBEsol": 2.33}, "principal_values_in_HSE06_MHz": [10.8, -1.38, -1.37], "axis_of_b_in_HSE06": "-0.13 0.95 0.28", "quadrupole_coupling_eQVzz/h_MHz": {"HSE06": -1.35, "DD-PBE0": -1.42, "r²SCAN": -1.58, "PBEsol": -1.63, "PBEsol on the mesh": -1.73}, "η_in_HSE06": 0.03}, {"nucleus": "¹⁴N", "count": 1, "place_Å": "0.92 -0.53 0.71", "from_the_nearest_atom_with_the_most_spin_Å": 3.24, "neighbours": "2 Ga at 1.89 Å, 1 Mg at 2.03 Å and 1 In at 2.07 Å", "spin_on_each_atom": {"HSE06": 0.041, "DD-PBE0": 0.038, "r²SCAN": 0.032, "PBEsol": 0.028, "PBEsol on the mesh": 0.031}, "spin_in_its_sphere_in_HSE06": {"s": 0.001, "p": 0.03}, "isotropic_a_MHz": {"HSE06": 1.01, "DD-PBE0": 0.81, "r²SCAN": 1.7, "PBEsol": 0.58, "PBEsol on the mesh": 0.62}, "core's_part_of_a_in_HSE06_MHz": -2.21, "axial_b_MHz": {"HSE06": 2.18, "DD-PBE0": 2.02, "r²SCAN": 1.66, "PBEsol": 1.1, "PBEsol on the mesh": 0.56}, "principal_values_in_HSE06_MHz": [5.38, -1.17, -1.16], "axis_of_b_in_HSE06": "-0.31 0.87 0.39", "quadrupole_coupling_eQVzz/h_MHz": {"HSE06": -1.88, "DD-PBE0": -1.88, "r²SCAN": -1.87, "PBEsol": -1.84, "PBEsol on the mesh": -1.82}, "η_in_HSE06": 0.27}], "agreement_between_methods": {"about": "Each is against HSE06. The overlap is 1 − Σ|s − s′|/Σ(|s| + |s′|) over all atoms, and is 1 where their spins are the same. The counts and the mean are over the shells above that have a principal value of 5 MHz or more in HSE06, and the mean is of the changes' sizes, in the principal value whose axis lies nearest to that of HSE06's largest.", "DD-PBE0": {"overlap_of_the_atoms'_spins": 0.98, "shells_with_the_same_sign_of_a": "7 of 7", "same_strongest_shell": true, "mean_change_in_the_largest_principal_value_percent": 12}, "r²SCAN": {"overlap_of_the_atoms'_spins": 0.94, "shells_with_the_same_sign_of_a": "7 of 7", "same_strongest_shell": true, "mean_change_in_the_largest_principal_value_percent": 20}, "PBEsol": {"overlap_of_the_atoms'_spins": 0.89, "shells_with_the_same_sign_of_a": "7 of 7", "same_strongest_shell": true, "mean_change_in_the_largest_principal_value_percent": 51}}, "host_crystal": {"space_group": "P6_3mc", "primitive_cell_Å": ["3.1839 0.0000 0.0000", "-1.5920 2.7574 0.0000", "0.0000 0.0000 5.1846"], "supercell_matrix": [[3, -1, 1], [-2, -3, 2], [1, -2, -2]], "nearest_image_Å": 12.6}, "run_times": ["a rough start in PBEsol or PBEsol+U, an HSE06 relaxation, and the couplings in HSE06 and then in the three other methods, and in PBEsol on a mesh, in VASP (156 atoms): 34,157 s on 32 vCPUs (AMD EPYC)."]}